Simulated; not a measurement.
{"material": "amorphous Si₀.₈Sn₀.₂O₁.₇₁N₀.₁₉ on GaN", "family": "amorphous insulators on GaN and silicon carbide", "design": {"channel": "GaN", "host": "Si", "guest": "Sn", "share": 0.2, "nitrogen": 0.1}, "what": "one periodic stack of amorphous Si₀.₈Sn₀.₂O₁.₇₁N₀.₁₉ and GaN(0001), with two interfaces", "formula": "Ga120Sn8H18N128O77Si32", "method": "Quenched from the melt with the learned potential PET-MAD, and partly relaxed in r²SCAN with the channel's inner planes held. The barriers use this stack's line-up, HSE06 edges for the channel, and dielectric-dependent PBE0 edges for the vibrating glass. The channel is two mirrored halves, whose backs are capped with hydrogen and face each other across a gap.", "check_against_measurements": {"summary": "Barriers for holes were compared with 18 photoemission values from three groups, mostly of simple oxides on GaN. A change of insulator within one group's values was 0.63 eV off, against 1.03 eV for predicting no change, but among the metal oxides alone it was hardly better than predicting no change. Barriers for electrons failed the same check (1.6 eV off, no better than no change), and oxynitrides, the interface's own dipole and the other properties are unchecked.", "properties": {"barrier for holes": {"bar": "missed, with an error in a change of 0.63 eV, where 0.5 was allowed and predicting no change gives 1.03", "least_change_taken_as_resolved": "0.65 eV"}}, "failed": {"barrier for electrons": "an error in a change of 1.63 eV, against a bar of 0.50 and 1.60 for predicting no change"}}, "known_limit": "Against 12 measured cases on GaN and SiC, ten of this method's conduction edges were within about 0.8 eV, as often high as low. MgO's was about 3 eV too low, and that of an oxide of Al and Ti 1.5 eV too high. So a change in the barrier for electrons between insulators was no better than predicting none.", "caveats": ["By our own rule, a cell is partly crystallised if its cations' strongest Bragg peak is over half a perfect crystal's. Glassy ones have 0.15 to 0.4 of it, and some lie between.", "The hybrid's gaps of these glasses can miss those of real films by about 2 eV either way. Silica's is 9.9 eV against a measured 8.9 (Afanas'ev and Stesmans, 2000), and MgO's barriers on GaN are 2.3 eV for holes and 0.1 for electrons, against a measured 1.2 and 2.8 (Supardan and colleagues, 2019)."], "against_photoemission": "This very pair wasn't compared. In the check's SiO₂ on GaN, the barrier for holes is within 0.1 eV of the median of 2 series of measurements (whose values span 1.2 eV). Nitrogen moves the valence edge, and this design may miss by another amount.", "quench_ps": 13.8, "partly_crystallised": false, "strongest_bragg_peak_of_the_cations": 0.17, "barriers_ev": {"electrons": null, "holes": null}, "r2scan_gap_at_one_k_point_ev": 0.118, "largest_force_left_ev_angstrom": 0.241, "structure_from_learned_potential": {"lattice_angstrom": [[9.567, 5.524, 0.0], [-9.567, 5.524, 0.0], [0.0, 0.0, 48.064]], "sites_fractional": [["Ga", 0.0044, 0.5057, 0.5833], ["Ga", 0.1702, 0.8285, 0.5799], ["Ga", 0.0179, 0.9996, 0.5852], ["Ga", 0.1773, 0.3383, 0.5862], ["Ga", 0.3379, 0.6675, 0.5829], ["Ga", 0.3413, 0.1756, 0.58], ["Ga", 0.5046, 0.5035, 0.583], ["Ga", 0.6686, 0.836, 0.585], ["Ga", 0.504, 0.0062, 0.5857], ["Ga", 0.6726, 0.3416, 0.5798], ["Ga", 0.8367, 0.6726, 0.5837], ["Ga", 0.8384, 0.1696, 0.5806], ["N", 0.1716, 0.6651, 0.568], ["N", 0.3382, 0.004, 0.5709], ["N", 0.17, 0.1696, 0.5704], ["N", 0.3367, 0.5014, 0.5699], ["N", 0.5034, 0.8406, 0.5712], ["N", 0.5053, 0.3386, 0.5679], ["N", 0.6687, 0.6715, 0.5706], ["N", 0.8451, 0.0029, 0.5733], ["N", 0.6713, 0.1677, 0.5703], ["N", 0.8406, 0.5088, 0.5696], ["N", 0.0063, 0.8345, 0.5692], ["N", 0.0064, 0.3357, 0.5725], ["Ga", 0.1675, 0.666, 0.5286], ["Ga", 0.3345, 0.0004, 0.5294], ["Ga", 0.166, 0.167, 0.5297], ["Ga", 0.3335, 0.5, 0.5298], ["Ga", 0.5, 0.8341, 0.5302], ["Ga", 0.5004, 0.3347, 0.5282], ["Ga", 0.6665, 0.667, 0.5299], ["Ga", 0.8349, 0.999, 0.5303], ["Ga", 0.6661, 0.1657, 0.5291], ["Ga", 0.8354, 0.5026, 0.5293], ["Ga", 0.0002, 0.8333, 0.5291], ["Ga", 0.0025, 0.3349, 0.53], ["N", 0.0, 0.5, 0.5164], ["N", 0.1667, 0.8333, 0.5164], ["N", 0.0, 0.0, 0.5164], ["N", 0.1667, 0.3333, 0.5164], ["N", 0.3333, 0.6667, 0.5164], ["N", 0.3333, 0.1667, 0.5164], ["N", 0.5, 0.5, 0.5164], ["N", 0.6667, 0.8333, 0.5164], ["N", 0.5, 0.0, 0.5164], ["N", 0.6667, 0.3333, 0.5164], ["N", 0.8333, 0.6667, 0.5164], ["N", 0.8333, 0.1667, 0.5164], ["Ga", 0.0, 0.5, 0.4757], ["Ga", 0.1667, 0.8333, 0.4757], ["Ga", 0.0, 0.0, 0.4757], ["Ga", 0.1667, 0.3333, 0.4757], ["Ga", 0.3333, 0.6667, 0.4757], ["Ga", 0.3333, 0.1667, 0.4757], ["Ga", 0.5, 0.5, 0.4757], ["Ga", 0.6667, 0.8333, 0.4757], ["Ga", 0.5, 0.0, 0.4757], ["Ga", 0.6667, 0.3333, 0.4757], ["Ga", 0.8333, 0.6667, 0.4757], ["Ga", 0.8333, 0.1667, 0.4757], ["N", 0.1667, 0.6667, 0.4624], ["N", 0.3333, 1.0, 0.4624], ["N", 0.1667, 0.1667, 0.4624], ["N", 0.3333, 0.5, 0.4624], ["N", 0.5, 0.8333, 0.4624], ["N", 0.5, 0.3333, 0.4624], ["N", 0.6667, 0.6667, 0.4624], ["N", 0.8333, 1.0, 0.4624], ["N", 0.6667, 0.1667, 0.4624], ["N", 0.8333, 0.5, 0.4624], ["N", 0.0, 0.8333, 0.4624], ["N", 1.0, 0.3333, 0.4624], ["Ga", 0.1667, 0.6667, 0.4216], ["Ga", 0.3333, 1.0, 0.4216], ["Ga", 0.1667, 0.1667, 0.4216], ["Ga", 0.3333, 0.5, 0.4216], ["Ga", 0.5, 0.8333, 0.4216], ["Ga", 0.5, 0.3333, 0.4216], ["Ga", 0.6667, 0.6667, 0.4216], ["Ga", 0.8333, 1.0, 0.4216], ["Ga", 0.6667, 0.1667, 0.4216], ["Ga", 0.8333, 0.5, 0.4216], ["Ga", 0.0, 0.8333, 0.4216], ["Ga", 1.0, 0.3333, 0.4216], ["N", 0.0, 0.5, 0.4083], ["N", 0.1667, 0.8333, 0.4083], ["N", 0.0, 0.0, 0.4083], ["N", 0.1667, 0.3333, 0.4083], ["N", 0.3333, 0.6667, 0.4083], ["N", 0.3333, 0.1667, 0.4083], ["N", 0.5, 0.5, 0.4083], ["N", 0.6667, 0.8333, 0.4083], ["N", 0.5, 0.0, 0.4083], ["N", 0.6667, 0.3333, 0.4083], ["N", 0.8333, 0.6667, 0.4083], ["N", 0.8333, 0.1667, 0.4083], ["Ga", 0.0, 0.5, 0.3676], ["Ga", 0.1667, 0.8333, 0.3676], ["Ga", 0.0, 0.0, 0.3676], ["Ga", 0.1667, 0.3333, 0.3676], ["Ga", 0.3333, 0.6667, 0.3676], ["Ga", 0.3333, 0.1667, 0.3676], ["Ga", 0.5, 0.5, 0.3676], ["Ga", 0.6667, 0.8333, 0.3676], ["Ga", 0.5, 0.0, 0.3676], ["Ga", 0.6667, 0.3333, 0.3676], ["Ga", 0.8333, 0.6667, 0.3676], ["Ga", 0.8333, 0.1667, 0.3676], ["N", 0.1667, 0.6667, 0.3543], ["N", 0.3333, 1.0, 0.3543], ["N", 0.1667, 0.1667, 0.3543], ["N", 0.3333, 0.5, 0.3543], ["N", 0.5, 0.8333, 0.3543], ["N", 0.5, 0.3333, 0.3543], ["N", 0.6667, 0.6667, 0.3543], ["N", 0.8333, 1.0, 0.3543], ["N", 0.6667, 0.1667, 0.3543], ["N", 0.8333, 0.5, 0.3543], ["N", 0.0, 0.8333, 0.3543], ["N", 1.0, 0.3333, 0.3543], ["H", 0.3333, 1.0, 0.3331], ["H", 0.1667, 0.1667, 0.3331], ["H", 0.3333, 0.5, 0.3331], ["H", 0.5, 0.8333, 0.3331], ["H", 0.6667, 0.6667, 0.3331], ["H", 0.6667, 0.1667, 0.3331], ["H", 0.8333, 0.5, 0.3331], ["H", 0.0, 0.8333, 0.3331], ["H", 1.0, 0.3333, 0.3331], ["Ga", 0.0011, 0.5002, 0.0009], ["Ga", 0.1688, 0.8326, 0.9992], ["Ga", 0.9959, 0.9942, 0.9982], ["Ga", 0.1657, 0.331, 0.0042], ["Ga", 0.3355, 0.67, 0.0024], ["Ga", 0.332, 0.171, 0.9986], ["Ga", 0.5028, 0.5033, 0.9984], ["Ga", 0.668, 0.8325, 0.0008], ["Ga", 0.5038, 0.0049, 0.0001], ["Ga", 0.6714, 0.3352, 0.9977], ["Ga", 0.8331, 0.6644, 0.9995], ["Ga", 0.8381, 0.1634, 0.9978], ["N", 0.1685, 0.6672, 0.0141], ["N", 0.334, 0.0043, 0.0123], ["N", 0.1617, 0.1627, 0.0132], ["N", 0.3326, 0.4994, 0.0132], ["N", 0.5016, 0.8362, 0.0136], ["N", 0.5027, 0.3356, 0.0118], ["N", 0.6652, 0.6636, 0.0143], ["N", 0.8346, 0.0001, 0.0139], ["N", 0.6742, 0.1702, 0.0123], ["N", 0.8349, 0.4998, 0.0132], ["N", 0.0036, 0.8314, 0.0131], ["N", 0.0004, 0.3325, 0.0136], ["Ga", 0.1665, 0.6671, 0.0543], ["Ga", 0.3332, 0.0006, 0.0533], ["Ga", 0.1654, 0.1643, 0.0541], ["Ga", 0.3344, 0.5003, 0.0544], ["Ga", 0.5014, 0.8347, 0.0541], ["Ga", 0.5011, 0.334, 0.0529], ["Ga", 0.6667, 0.6662, 0.0539], ["Ga", 0.8341, 0.0006, 0.0537], ["Ga", 0.6688, 0.1679, 0.0531], ["Ga", 0.8328, 0.5002, 0.0536], ["Ga", 0.0003, 0.8329, 0.0534], ["Ga", 0.9987, 0.3326, 0.0543], ["N", 0.0, 0.5, 0.0674], ["N", 0.1667, 0.8333, 0.0674], ["N", 0.0, 0.0, 0.0674], ["N", 0.1667, 0.3333, 0.0674], ["N", 0.3333, 0.6667, 0.0674], ["N", 0.3333, 0.1667, 0.0674], ["N", 0.5, 0.5, 0.0674], ["N", 0.6667, 0.8333, 0.0674], ["N", 0.5, 0.0, 0.0674], ["N", 0.6667, 0.3333, 0.0674], ["N", 0.8333, 0.6667, 0.0674], ["N", 0.8333, 0.1667, 0.0674], ["Ga", 0.0, 0.5, 0.1081], ["Ga", 0.1667, 0.8333, 0.1081], ["Ga", 0.0, 0.0, 0.1081], ["Ga", 0.1667, 0.3333, 0.1081], ["Ga", 0.3333, 0.6667, 0.1081], ["Ga", 0.3333, 0.1667, 0.1081], ["Ga", 0.5, 0.5, 0.1081], ["Ga", 0.6667, 0.8333, 0.1081], ["Ga", 0.5, 0.0, 0.1081], ["Ga", 0.6667, 0.3333, 0.1081], ["Ga", 0.8333, 0.6667, 0.1081], ["Ga", 0.8333, 0.1667, 0.1081], ["N", 0.1667, 0.6667, 0.1214], ["N", 0.3333, 1.0, 0.1214], ["N", 0.1667, 0.1667, 0.1214], ["N", 0.3333, 0.5, 0.1214], ["N", 0.5, 0.8333, 0.1214], ["N", 0.5, 0.3333, 0.1214], ["N", 0.6667, 0.6667, 0.1214], ["N", 0.8333, 1.0, 0.1214], ["N", 0.6667, 0.1667, 0.1214], ["N", 0.8333, 0.5, 0.1214], ["N", 0.0, 0.8333, 0.1214], ["N", 1.0, 0.3333, 0.1214], ["Ga", 0.1667, 0.6667, 0.1621], ["Ga", 0.3333, 1.0, 0.1621], ["Ga", 0.1667, 0.1667, 0.1621], ["Ga", 0.3333, 0.5, 0.1621], ["Ga", 0.5, 0.8333, 0.1621], ["Ga", 0.5, 0.3333, 0.1621], ["Ga", 0.6667, 0.6667, 0.1621], ["Ga", 0.8333, 1.0, 0.1621], ["Ga", 0.6667, 0.1667, 0.1621], ["Ga", 0.8333, 0.5, 0.1621], ["Ga", 0.0, 0.8333, 0.1621], ["Ga", 1.0, 0.3333, 0.1621], ["N", 0.0, 0.5, 0.1754], ["N", 0.1667, 0.8333, 0.1754], ["N", 0.0, 0.0, 0.1754], ["N", 0.1667, 0.3333, 0.1754], ["N", 0.3333, 0.6667, 0.1754], ["N", 0.3333, 0.1667, 0.1754], ["N", 0.5, 0.5, 0.1754], ["N", 0.6667, 0.8333, 0.1754], ["N", 0.5, 0.0, 0.1754], ["N", 0.6667, 0.3333, 0.1754], ["N", 0.8333, 0.6667, 0.1754], ["N", 0.8333, 0.1667, 0.1754], ["Ga", 0.0, 0.5, 0.2161], ["Ga", 0.1667, 0.8333, 0.2161], ["Ga", 0.0, 0.0, 0.2161], ["Ga", 0.1667, 0.3333, 0.2161], ["Ga", 0.3333, 0.6667, 0.2161], ["Ga", 0.3333, 0.1667, 0.2161], ["Ga", 0.5, 0.5, 0.2161], ["Ga", 0.6667, 0.8333, 0.2161], ["Ga", 0.5, 0.0, 0.2161], ["Ga", 0.6667, 0.3333, 0.2161], ["Ga", 0.8333, 0.6667, 0.2161], ["Ga", 0.8333, 0.1667, 0.2161], ["N", 0.1667, 0.6667, 0.2295], ["N", 0.3333, 1.0, 0.2295], ["N", 0.1667, 0.1667, 0.2295], ["N", 0.3333, 0.5, 0.2295], ["N", 0.5, 0.8333, 0.2295], ["N", 0.5, 0.3333, 0.2295], ["N", 0.6667, 0.6667, 0.2295], ["N", 0.8333, 1.0, 0.2295], ["N", 0.6667, 0.1667, 0.2295], ["N", 0.8333, 0.5, 0.2295], ["N", 0.0, 0.8333, 0.2295], ["N", 1.0, 0.3333, 0.2295], ["H", 0.3333, 1.0, 0.2507], ["H", 0.1667, 0.1667, 0.2507], ["H", 0.3333, 0.5, 0.2507], ["H", 0.5, 0.8333, 0.2507], ["H", 0.6667, 0.6667, 0.2507], ["H", 0.6667, 0.1667, 0.2507], ["H", 0.8333, 0.5, 0.2507], ["H", 0.0, 0.8333, 0.2507], ["H", 1.0, 0.3333, 0.2507], ["O", 0.2042, 0.8131, 0.6183], ["Si", 0.6438, 0.2332, 0.6381], ["O", 0.2439, 0.2134, 0.9092], ["O", 0.6102, 0.6339, 0.8212], ["O", 0.3028, 0.2153, 0.9637], ["O", 0.0069, 0.3445, 0.8318], ["Si", 0.0311, 0.961, 0.7351], ["O", 0.5222, 0.8535, 0.7557], ["O", 0.8716, 0.4909, 0.8146], ["N", 0.9619, 0.0906, 0.9057], ["Si", 0.1443, 0.3569, 0.8476], ["Si", 0.0933, 0.8191, 0.8702], ["O", 0.3508, 0.6843, 0.9617], ["O", 0.3772, 0.1919, 0.7577], ["O", 0.8846, 0.9194, 0.6586], ["Si", 0.458, 0.9458, 0.7689], ["Si", 0.3566, 0.3373, 0.6336], ["O", 0.0822, 0.9701, 0.6227], ["Si", 0.1099, 0.1212, 0.8902], ["O", 0.3953, 0.8665, 0.921], ["Si", 0.827, 0.9573, 0.8024], ["N", 0.5049, 0.0517, 0.6284], ["O", 0.3478, 0.0631, 0.928], ["O", 0.6549, 0.8554, 0.6221], ["O", 0.916, 0.9133, 0.8228], ["O", 0.0319, 0.5377, 0.6203], ["O", 0.8434, 0.7298, 0.6193], ["O", 0.5873, 0.4672, 0.7029], ["O", 0.2108, 0.1637, 0.796], ["O", 0.7642, 0.6012, 0.7787], ["Si", 0.6477, 0.3348, 0.9286], ["O", 0.0968, 0.9661, 0.881], ["O", 0.6738, 0.3532, 0.6168], ["O", 0.7345, 0.2308, 0.8272], ["O", 0.2678, 0.435, 0.8239], ["O", 0.5181, 0.0207, 0.963], ["O", 0.8166, 0.6734, 0.9622], ["Si", 0.3452, 0.0898, 0.7316], ["O", 0.5046, 0.6206, 0.7323], ["Si", 0.0773, 0.4569, 0.9383], ["Si", 0.3485, 0.2091, 0.9323], ["O", 0.7287, 0.8857, 0.8729], ["N", 0.1425, 0.8696, 0.8355], ["O", 0.2092, 0.3192, 0.6234], ["Si", 0.4216, 0.6877, 0.7487], ["O", 0.416, 0.4183, 0.7824], ["Sn", 0.3263, 0.8626, 0.8329], ["O", 0.4162, 0.6169, 0.9128], ["O", 0.9441, 0.1188, 0.7938], ["O", 0.6073, 0.2808, 0.6673], ["Si", 0.1336, 0.7748, 0.6815], ["Si", 0.7852, 0.8754, 0.686], ["O", 0.9473, 0.6863, 0.8793], ["Si", 0.4793, 0.0365, 0.9319], ["Sn", 0.6969, 0.5117, 0.8169], ["Si", 0.2754, 0.7582, 0.943], ["O", 0.9983, 0.8489, 0.7601], ["O", 0.2195, 0.7846, 0.8759], ["Si", 0.8778, 0.3761, 0.8347], ["O", 0.2081, 0.4303, 0.9463], ["Si", 0.8221, 0.52, 0.879], ["O", 0.5729, 0.0893, 0.7838], ["N", 0.876, 0.8681, 0.7151], ["Si", 0.1797, 0.6565, 0.6322], ["Sn", 0.6452, 0.9845, 0.6469], ["O", 0.0865, 0.7293, 0.7124], ["Si", 0.3994, 0.2677, 0.7871], ["Sn", 0.1176, 0.6567, 0.7496], ["Sn", 0.2933, 0.0022, 0.6378], ["Sn", 0.3012, 0.6541, 0.8854], ["Si", 0.088, 0.1866, 0.7767], ["N", 0.5388, 0.297, 0.8063], ["O", 0.1848, 0.4554, 0.8745], ["O", 0.9685, 0.9502, 0.9616], ["O", 0.1702, 0.6191, 0.9217], ["O", 0.0547, 0.1103, 0.7469], ["O", 0.4759, 0.5282, 0.9617], ["O", 0.9049, 0.1764, 0.9622], ["O", 0.1987, 0.8145, 0.9619], ["O", 0.7999, 0.8141, 0.9184], ["O", 0.7145, 0.9753, 0.6839], ["Si", 0.8197, 0.8147, 0.9521], ["O", 0.6537, 0.7161, 0.6845], ["O", 0.7349, 0.0309, 0.9197], ["O", 0.1802, 0.6736, 0.6653], ["O", 0.1593, 0.3532, 0.7738], ["O", 0.4862, 0.471, 0.6201], ["O", 0.4654, 0.0609, 0.8352], ["O", 0.4356, 0.1902, 0.7066], ["O", 0.3543, 0.1907, 0.6198], ["O", 0.7662, 0.459, 0.9097], ["O", 0.2662, 0.9354, 0.6756], ["O", 0.3305, 0.8538, 0.7903], ["Sn", 0.1136, 0.0361, 0.8327], ["O", 0.6875, 0.9384, 0.8165], ["Si", 0.6255, 0.6237, 0.7127], ["O", 0.6892, 0.829, 0.964], ["Si", 0.8251, 0.7472, 0.7638], ["N", 0.7871, 0.7263, 0.7283], ["O", 0.2879, 0.662, 0.7311], ["O", 0.0169, 0.5001, 0.9636], ["O", 0.6078, 0.1756, 0.9174], ["O", 0.8876, 0.4274, 0.8667], ["Si", 0.3742, 0.5587, 0.9442], ["Si", 0.5075, 0.3209, 0.686], ["Si", 0.5814, 0.1682, 0.8137], ["O", 0.7667, 0.189, 0.6371], ["O", 0.7806, 0.8577, 0.7751], ["O", 0.1826, 0.0111, 0.7217], ["O", 0.3858, 0.3201, 0.6661], ["O", 0.5025, 0.3376, 0.9247], ["N", 0.4078, 0.7461, 0.8495], ["N", 0.1319, 0.1965, 0.8567], ["Si", 0.9503, 0.8403, 0.641], ["O", 0.9642, 0.3303, 0.9193], ["O", 0.3643, 0.6161, 0.7795], ["Sn", 0.6027, 0.7781, 0.8428], ["O", 0.0085, 0.771, 0.6626], ["Si", 0.8917, 0.1632, 0.9287], ["Si", 0.7969, 0.9418, 0.9027], ["Si", 0.3018, 0.4619, 0.7913], ["O", 0.3135, 0.6521, 0.6205], ["O", 0.693, 0.3476, 0.9605], ["O", 0.7002, 0.5057, 0.8585], ["O", 0.3914, 0.9791, 0.7411]]}, "structure_after_r2scan": {"lattice_angstrom": [[9.567, 5.524, 0.0], [-9.567, 5.524, 0.0], [0.0, 0.0, 48.064]], "sites_fractional": [["Ga", 0.002, 0.5017, 0.5836], ["Ga", 0.1697, 0.8262, 0.5799], ["Ga", 0.0155, 0.9961, 0.5853], ["Ga", 0.1707, 0.3341, 0.5855], ["Ga", 0.3362, 0.6649, 0.583], ["Ga", 0.3396, 0.1736, 0.5811], ["Ga", 0.5002, 0.4996, 0.5839], ["Ga", 0.6702, 0.8379, 0.5856], ["Ga", 0.5044, 0.0035, 0.5879], ["Ga", 0.6715, 0.3379, 0.5816], ["Ga", 0.8329, 0.6707, 0.5837], ["Ga", 0.8336, 0.158, 0.5805], ["N", 0.1696, 0.662, 0.5681], ["N", 0.3382, 0.0027, 0.5714], ["N", 0.1689, 0.1667, 0.5704], ["N", 0.3333, 0.4981, 0.57], ["N", 0.5016, 0.8378, 0.5715], ["N", 0.5048, 0.3363, 0.5688], ["N", 0.6636, 0.6689, 0.5709], ["N", 0.8466, 0.9977, 0.5712], ["N", 0.6696, 0.1647, 0.5711], ["N", 0.8378, 0.506, 0.5703], ["N", 0.0049, 0.8309, 0.5693], ["N", 1.0, 0.3298, 0.5722], ["Ga", 0.1674, 0.6657, 0.5286], ["Ga", 0.335, 0.0007, 0.5299], ["Ga", 0.1659, 0.1665, 0.5298], ["Ga", 0.3334, 0.4999, 0.5299], ["Ga", 0.4999, 0.8342, 0.5306], ["Ga", 0.5005, 0.3346, 0.5289], ["Ga", 0.6655, 0.6668, 0.5302], ["Ga", 0.8352, 0.9983, 0.5298], ["Ga", 0.6656, 0.1654, 0.5297], ["Ga", 0.8347, 0.502, 0.5297], ["Ga", 0.0, 0.8331, 0.5292], ["Ga", 0.0015, 0.334, 0.5301], ["N", 0.0, 0.5, 0.5164], ["N", 0.1667, 0.8333, 0.5164], ["N", 0.0, 0.0, 0.5164], ["N", 0.1667, 0.3333, 0.5164], ["N", 0.3333, 0.6667, 0.5164], ["N", 0.3333, 0.1667, 0.5164], ["N", 0.5, 0.5, 0.5164], ["N", 0.6667, 0.8333, 0.5164], ["N", 0.5, 0.0, 0.5164], ["N", 0.6667, 0.3333, 0.5164], ["N", 0.8333, 0.6667, 0.5164], ["N", 0.8333, 0.1667, 0.5164], ["Ga", 0.0, 0.5, 0.4757], ["Ga", 0.1667, 0.8333, 0.4757], ["Ga", 0.0, 0.0, 0.4757], ["Ga", 0.1667, 0.3333, 0.4757], ["Ga", 0.3333, 0.6667, 0.4757], ["Ga", 0.3333, 0.1667, 0.4757], ["Ga", 0.5, 0.5, 0.4757], ["Ga", 0.6667, 0.8333, 0.4757], ["Ga", 0.5, 0.0, 0.4757], ["Ga", 0.6667, 0.3333, 0.4757], ["Ga", 0.8333, 0.6667, 0.4757], ["Ga", 0.8333, 0.1667, 0.4757], ["N", 0.1667, 0.6667, 0.4624], ["N", 0.3333, 1.0, 0.4624], ["N", 0.1667, 0.1667, 0.4624], ["N", 0.3333, 0.5, 0.4624], ["N", 0.5, 0.8333, 0.4624], ["N", 0.5, 0.3333, 0.4624], ["N", 0.6667, 0.6667, 0.4624], ["N", 0.8333, 1.0, 0.4624], ["N", 0.6667, 0.1667, 0.4624], ["N", 0.8333, 0.5, 0.4624], ["N", 0.0, 0.8333, 0.4624], ["N", 1.0, 0.3333, 0.4624], ["Ga", 0.1667, 0.6667, 0.4216], ["Ga", 0.3333, 1.0, 0.4216], ["Ga", 0.1667, 0.1667, 0.4216], ["Ga", 0.3333, 0.5, 0.4216], ["Ga", 0.5, 0.8333, 0.4216], ["Ga", 0.5, 0.3333, 0.4216], ["Ga", 0.6667, 0.6667, 0.4216], ["Ga", 0.8333, 1.0, 0.4216], ["Ga", 0.6667, 0.1667, 0.4216], ["Ga", 0.8333, 0.5, 0.4216], ["Ga", 0.0, 0.8333, 0.4216], ["Ga", 1.0, 0.3333, 0.4216], ["N", 0.0, 0.5, 0.4083], ["N", 0.1667, 0.8333, 0.4083], ["N", 0.0, 0.0, 0.4083], ["N", 0.1667, 0.3333, 0.4083], ["N", 0.3333, 0.6667, 0.4083], ["N", 0.3333, 0.1667, 0.4083], ["N", 0.5, 0.5, 0.4083], ["N", 0.6667, 0.8333, 0.4083], ["N", 0.5, 0.0, 0.4083], ["N", 0.6667, 0.3333, 0.4083], ["N", 0.8333, 0.6667, 0.4083], ["N", 0.8333, 0.1667, 0.4083], ["Ga", 0.0, 0.5, 0.3676], ["Ga", 0.1667, 0.8333, 0.3676], ["Ga", 0.0, 0.0, 0.3676], ["Ga", 0.1667, 0.3333, 0.3676], ["Ga", 0.3333, 0.6667, 0.3676], ["Ga", 0.3333, 0.1667, 0.3676], ["Ga", 0.5, 0.5, 0.3676], ["Ga", 0.6667, 0.8333, 0.3676], ["Ga", 0.5, 0.0, 0.3676], ["Ga", 0.6667, 0.3333, 0.3676], ["Ga", 0.8333, 0.6667, 0.3676], ["Ga", 0.8333, 0.1667, 0.3676], ["N", 0.1667, 0.6667, 0.3543], ["N", 0.3333, 1.0, 0.3543], ["N", 0.1667, 0.1667, 0.3543], ["N", 0.3333, 0.5, 0.3543], ["N", 0.5, 0.8333, 0.3543], ["N", 0.5, 0.3333, 0.3543], ["N", 0.6667, 0.6667, 0.3543], ["N", 0.8333, 1.0, 0.3543], ["N", 0.6667, 0.1667, 0.3543], ["N", 0.8333, 0.5, 0.3543], ["N", 0.0, 0.8333, 0.3543], ["N", 1.0, 0.3333, 0.3543], ["H", 0.3333, 1.0, 0.3331], ["H", 0.1667, 0.1667, 0.3331], ["H", 0.3333, 0.5, 0.3331], ["H", 0.5, 0.8333, 0.3331], ["H", 0.6667, 0.6667, 0.3331], ["H", 0.6667, 0.1667, 0.3331], ["H", 0.8333, 0.5, 0.3331], ["H", 0.0, 0.8333, 0.3331], ["H", 1.0, 0.3333, 0.3331], ["Ga", 0.9962, 0.4986, 0.0018], ["Ga", 0.165, 0.8314, 0.9996], ["Ga", 0.9916, 0.9927, 0.9982], ["Ga", 0.1624, 0.3306, 0.003], ["Ga", 0.3319, 0.6688, 0.0027], ["Ga", 0.3272, 0.1688, 0.999], ["Ga", 0.4978, 0.5022, 0.9985], ["Ga", 0.6642, 0.8315, 0.0014], ["Ga", 0.4991, 0.0036, 0.0001], ["Ga", 0.6653, 0.3337, 0.9983], ["Ga", 0.8291, 0.6632, 0.9998], ["Ga", 0.8343, 0.1627, 0.9987], ["N", 0.1648, 0.6657, 0.0142], ["N", 0.33, 0.0027, 0.0126], ["N", 0.1573, 0.162, 0.0132], ["N", 0.3288, 0.4987, 0.0134], ["N", 0.4979, 0.8354, 0.0136], ["N", 0.4972, 0.3345, 0.012], ["N", 0.6612, 0.662, 0.0144], ["N", 0.8313, 0.9988, 0.0142], ["N", 0.6695, 0.1684, 0.0123], ["N", 0.8297, 0.4982, 0.0135], ["N", 0.9997, 0.8303, 0.0132], ["N", 0.9976, 0.3314, 0.0138], ["Ga", 0.1661, 0.667, 0.0544], ["Ga", 0.3326, 0.0005, 0.0533], ["Ga", 0.1648, 0.1647, 0.0539], ["Ga", 0.3337, 0.4999, 0.0543], ["Ga", 0.5008, 0.8346, 0.0541], ["Ga", 0.5002, 0.3339, 0.0529], ["Ga", 0.6661, 0.6657, 0.054], ["Ga", 0.8338, 0.0003, 0.0538], ["Ga", 0.6679, 0.1675, 0.0531], ["Ga", 0.832, 0.5, 0.0537], ["Ga", 0.9999, 0.8329, 0.0534], ["Ga", 0.999, 0.3325, 0.0543], ["N", 0.0, 0.5, 0.0674], ["N", 0.1667, 0.8333, 0.0674], ["N", 0.0, 0.0, 0.0674], ["N", 0.1667, 0.3333, 0.0674], ["N", 0.3333, 0.6667, 0.0674], ["N", 0.3333, 0.1667, 0.0674], ["N", 0.5, 0.5, 0.0674], ["N", 0.6667, 0.8333, 0.0674], ["N", 0.5, 0.0, 0.0674], ["N", 0.6667, 0.3333, 0.0674], ["N", 0.8333, 0.6667, 0.0674], ["N", 0.8333, 0.1667, 0.0674], ["Ga", 0.0, 0.5, 0.1081], ["Ga", 0.1667, 0.8333, 0.1081], ["Ga", 0.0, 0.0, 0.1081], ["Ga", 0.1667, 0.3333, 0.1081], ["Ga", 0.3333, 0.6667, 0.1081], ["Ga", 0.3333, 0.1667, 0.1081], ["Ga", 0.5, 0.5, 0.1081], ["Ga", 0.6667, 0.8333, 0.1081], ["Ga", 0.5, 0.0, 0.1081], ["Ga", 0.6667, 0.3333, 0.1081], ["Ga", 0.8333, 0.6667, 0.1081], ["Ga", 0.8333, 0.1667, 0.1081], ["N", 0.1667, 0.6667, 0.1214], ["N", 0.3333, 1.0, 0.1214], ["N", 0.1667, 0.1667, 0.1214], ["N", 0.3333, 0.5, 0.1214], ["N", 0.5, 0.8333, 0.1214], ["N", 0.5, 0.3333, 0.1214], ["N", 0.6667, 0.6667, 0.1214], ["N", 0.8333, 1.0, 0.1214], ["N", 0.6667, 0.1667, 0.1214], ["N", 0.8333, 0.5, 0.1214], ["N", 0.0, 0.8333, 0.1214], ["N", 1.0, 0.3333, 0.1214], ["Ga", 0.1667, 0.6667, 0.1621], ["Ga", 0.3333, 1.0, 0.1621], ["Ga", 0.1667, 0.1667, 0.1621], ["Ga", 0.3333, 0.5, 0.1621], ["Ga", 0.5, 0.8333, 0.1621], ["Ga", 0.5, 0.3333, 0.1621], ["Ga", 0.6667, 0.6667, 0.1621], ["Ga", 0.8333, 1.0, 0.1621], ["Ga", 0.6667, 0.1667, 0.1621], ["Ga", 0.8333, 0.5, 0.1621], ["Ga", 0.0, 0.8333, 0.1621], ["Ga", 1.0, 0.3333, 0.1621], ["N", 0.0, 0.5, 0.1754], ["N", 0.1667, 0.8333, 0.1754], ["N", 0.0, 0.0, 0.1754], ["N", 0.1667, 0.3333, 0.1754], ["N", 0.3333, 0.6667, 0.1754], ["N", 0.3333, 0.1667, 0.1754], ["N", 0.5, 0.5, 0.1754], ["N", 0.6667, 0.8333, 0.1754], ["N", 0.5, 0.0, 0.1754], ["N", 0.6667, 0.3333, 0.1754], ["N", 0.8333, 0.6667, 0.1754], ["N", 0.8333, 0.1667, 0.1754], ["Ga", 0.0, 0.5, 0.2161], ["Ga", 0.1667, 0.8333, 0.2161], ["Ga", 0.0, 0.0, 0.2161], ["Ga", 0.1667, 0.3333, 0.2161], ["Ga", 0.3333, 0.6667, 0.2161], ["Ga", 0.3333, 0.1667, 0.2161], ["Ga", 0.5, 0.5, 0.2161], ["Ga", 0.6667, 0.8333, 0.2161], ["Ga", 0.5, 0.0, 0.2161], ["Ga", 0.6667, 0.3333, 0.2161], ["Ga", 0.8333, 0.6667, 0.2161], ["Ga", 0.8333, 0.1667, 0.2161], ["N", 0.1667, 0.6667, 0.2295], ["N", 0.3333, 1.0, 0.2295], ["N", 0.1667, 0.1667, 0.2295], ["N", 0.3333, 0.5, 0.2295], ["N", 0.5, 0.8333, 0.2295], ["N", 0.5, 0.3333, 0.2295], ["N", 0.6667, 0.6667, 0.2295], ["N", 0.8333, 1.0, 0.2295], ["N", 0.6667, 0.1667, 0.2295], ["N", 0.8333, 0.5, 0.2295], ["N", 0.0, 0.8333, 0.2295], ["N", 1.0, 0.3333, 0.2295], ["H", 0.3333, 1.0, 0.2507], ["H", 0.1667, 0.1667, 0.2507], ["H", 0.3333, 0.5, 0.2507], ["H", 0.5, 0.8333, 0.2507], ["H", 0.6667, 0.6667, 0.2507], ["H", 0.6667, 0.1667, 0.2507], ["H", 0.8333, 0.5, 0.2507], ["H", 0.0, 0.8333, 0.2507], ["H", 1.0, 0.3333, 0.2507], ["O", 0.1983, 0.811, 0.6183], ["Si", 0.6248, 0.2327, 0.6416], ["O", 0.218, 0.2004, 0.9103], ["O", 0.5806, 0.6189, 0.8236], ["O", 0.2881, 0.1998, 0.9638], ["O", 0.9724, 0.3247, 0.8331], ["Si", 0.0052, 0.9386, 0.738], ["O", 0.4974, 0.8425, 0.7583], ["O", 0.8371, 0.4718, 0.816], ["N", 0.9375, 0.0801, 0.9058], ["Si", 0.1129, 0.3411, 0.8481], ["Si", 0.0657, 0.8055, 0.8713], ["O", 0.338, 0.6775, 0.9619], ["O", 0.3512, 0.1787, 0.7595], ["O", 0.8712, 0.9044, 0.6607], ["Si", 0.4333, 0.9369, 0.7703], ["Si", 0.3372, 0.3346, 0.6342], ["O", 0.068, 0.9647, 0.6233], ["Si", 0.0856, 0.109, 0.8908], ["O", 0.3788, 0.8558, 0.9207], ["Si", 0.7992, 0.945, 0.8038], ["N", 0.4933, 0.0534, 0.6291], ["O", 0.3284, 0.0506, 0.9266], ["O", 0.689, 0.9383, 0.6173], ["O", 0.8868, 0.9024, 0.8248], ["O", 0.0367, 0.5335, 0.6204], ["O", 0.8241, 0.7328, 0.6182], ["O", 0.5516, 0.4531, 0.7058], ["O", 0.1822, 0.1516, 0.7971], ["O", 0.7277, 0.5821, 0.7807], ["Si", 0.6259, 0.3245, 0.929], ["O", 0.0717, 0.9535, 0.8821], ["O", 0.6743, 0.3505, 0.6186], ["O", 0.6988, 0.215, 0.8309], ["O", 0.2328, 0.4199, 0.8238], ["O", 0.4939, 0.0087, 0.9629], ["O", 0.8077, 0.6682, 0.9625], ["Si", 0.3206, 0.0781, 0.7333], ["O", 0.4783, 0.6145, 0.7333], ["Si", 0.0572, 0.4467, 0.9396], ["Si", 0.3275, 0.1951, 0.932], ["O", 0.692, 0.8723, 0.8749], ["N", 0.1143, 0.8553, 0.8366], ["O", 0.1926, 0.3191, 0.623], ["Si", 0.3945, 0.6796, 0.7499], ["O", 0.3861, 0.4053, 0.7835], ["Sn", 0.2949, 0.8457, 0.8331], ["O", 0.3885, 0.5993, 0.9128], ["O", 0.9156, 0.1055, 0.7947], ["O", 0.5642, 0.2779, 0.6675], ["Si", 0.1142, 0.7645, 0.6803], ["Si", 0.7698, 0.8593, 0.6878], ["O", 0.9174, 0.6754, 0.8799], ["Si", 0.4609, 0.026, 0.9314], ["Sn", 0.6625, 0.493, 0.8189], ["Si", 0.261, 0.75, 0.9432], ["O", 0.9691, 0.8258, 0.763], ["O", 0.1885, 0.7673, 0.8775], ["Si", 0.8458, 0.3594, 0.8364], ["O", 0.1884, 0.4214, 0.9492], ["Si", 0.7963, 0.5087, 0.88], ["O", 0.5447, 0.0774, 0.7863], ["N", 0.8536, 0.8453, 0.7171], ["Si", 0.1814, 0.6579, 0.6322], ["Sn", 0.6316, 0.987, 0.6518], ["O", 0.0588, 0.7124, 0.7105], ["Si", 0.3697, 0.255, 0.7887], ["Sn", 0.083, 0.6304, 0.7469], ["Sn", 0.2837, 0.9992, 0.6382], ["Sn", 0.2731, 0.6388, 0.8857], ["Si", 0.0589, 0.171, 0.7776], ["N", 0.5046, 0.2817, 0.809], ["O", 0.1551, 0.4412, 0.8748], ["O", 0.9562, 0.9439, 0.9617], ["O", 0.1514, 0.6079, 0.9231], ["O", 0.0263, 0.0881, 0.7486], ["O", 0.4595, 0.5189, 0.9618], ["O", 0.8933, 0.1703, 0.9627], ["O", 0.1844, 0.8054, 0.9623], ["O", 0.7829, 0.8062, 0.9187], ["O", 0.7066, 0.965, 0.6875], ["Si", 0.808, 0.8078, 0.9522], ["O", 0.6342, 0.7024, 0.6855], ["O", 0.7141, 0.0205, 0.922], ["O", 0.1799, 0.6767, 0.6652], ["O", 0.1291, 0.3367, 0.7735], ["O", 0.4719, 0.4656, 0.621], ["O", 0.4308, 0.0439, 0.8371], ["O", 0.3945, 0.179, 0.7071], ["O", 0.338, 0.1888, 0.6211], ["O", 0.7459, 0.452, 0.9111], ["O", 0.2369, 0.9316, 0.6758], ["O", 0.3002, 0.8438, 0.7905], ["Sn", 0.0864, 0.0217, 0.8337], ["O", 0.6596, 0.9267, 0.8176], ["Si", 0.5976, 0.6127, 0.7144], ["O", 0.6777, 0.8207, 0.9646], ["Si", 0.7949, 0.729, 0.7663], ["N", 0.758, 0.7103, 0.7308], ["O", 0.2654, 0.6593, 0.7313], ["O", 0.9942, 0.4892, 0.9645], ["O", 0.5905, 0.1672, 0.9177], ["O", 0.8643, 0.418, 0.868], ["Si", 0.3556, 0.5482, 0.9447], ["Si", 0.4678, 0.313, 0.6876], ["Si", 0.5485, 0.1536, 0.8162], ["O", 0.7437, 0.1947, 0.6499], ["O", 0.7544, 0.8431, 0.7768], ["O", 0.1566, 0.9859, 0.7252], ["O", 0.3514, 0.3201, 0.6674], ["O", 0.4802, 0.3252, 0.9243], ["N", 0.3786, 0.7326, 0.8501], ["N", 0.1068, 0.1836, 0.8574], ["Si", 0.9356, 0.8328, 0.6409], ["O", 0.9454, 0.3216, 0.9203], ["O", 0.3296, 0.6009, 0.7797], ["Sn", 0.5739, 0.7665, 0.8438], ["O", 0.9893, 0.7491, 0.6596], ["Si", 0.8729, 0.1542, 0.9295], ["Si", 0.7719, 0.9315, 0.9037], ["Si", 0.2694, 0.4467, 0.7915], ["O", 0.3204, 0.6617, 0.6209], ["O", 0.6675, 0.336, 0.961], ["O", 0.6694, 0.4869, 0.8603], ["O", 0.3801, 0.977, 0.7414]]}, "definitions": "The barrier for holes is the channel's valence edge less the insulator's, and that for electrons is the insulator's conduction edge less the channel's. By our own rule, the glass's valence edge passes over one filled level for every 20 anions, which in oxides usually puts it 0.2 to 0.7 eV under the highest, and with nitrogen can put it further. Its conduction edge passes over up to as many empty levels that are spread over fewer than ten atoms.", "notes_on_the_results": {"why_null": "Most of this design's stacks have no gap, so charge can cross their interfaces and pin the line-up. The mean barriers are left null, as are those of each stack with no gap."}, "run_times": ["r²SCAN and HSE06 on the channel's crystal (4 atoms): 11 s on 16 vCPUs (Intel Xeon).", "melt, quench and vibrations of the glass with PET-MAD, 6 runs (116 atoms): 1,977 to 2,697 s each on 4 vCPUs (AMD EPYC).", "r²SCAN relaxation of the glass in the DFT code, 6 runs (116 atoms): 397 to 1,104 s each on 16 vCPUs (Intel Xeon).", "levels of the glass in the DFT code, once with HSE06 and twice with dielectric-dependent PBE0, 6 runs (116 atoms): 349 to 470 s each on 16 vCPUs (Intel Xeon).", "melt and quench of the insulator on the channel with PET-MAD, 10 runs (293 atoms): 1,261 to 1,704 s each on 16 vCPUs (AMD EPYC).", "r²SCAN relaxation of the stack in the DFT code, 10 runs (383 atoms): 493 to 1,482 s each on 16 vCPUs (Intel Xeon)."]}